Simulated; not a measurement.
{"formula": "C16H13FO2S", "space_group": "P-1", "property": "electric field gradients and quadrupole couplings", "method": {"name": "r²SCAN+rVV10", "program": "dft", "known_error": "In our tests on 74 crystals, 83 quadrupole couplings of various elements lay typically 10% from the measured ones, and within 25% four times in five, though small ones can be far off."}, "notes": ["The gradients are for atoms at rest. Vzz is the tensor's principal value of largest size. A coupling is the size of eQVzz/h, for the isotope's tabulated quadrupole moment Q (Stone, IAEA, INDC(NDS)-0833, 2021). A site's number counts its element's sites in the structure's order.", "Our tests had no ²H. Where water or a CH₃, NH₃ or NH₄ group turns, a measured coupling is an average, and can be far smaller.", "The remaining notes are on the crystal's structure and ground state.", "In a crystal of molecules, the gap in r²SCAN+rVV10 was typically 35 to 45% narrower than by G₀W₀ in our tests."], "caution": "Some of these results are doubtful; see the notes after them.", "values": {"sites": {"C1": {"Vzz_1e21_V_per_m2": 0.61, "asymmetry": 0.62}, "C2": {"Vzz_1e21_V_per_m2": 2.94, "asymmetry": 0.02}, "C3": {"Vzz_1e21_V_per_m2": 2.02, "asymmetry": 0.17}, "C4": {"Vzz_1e21_V_per_m2": 2.8, "asymmetry": 0.28}, "C5": {"Vzz_1e21_V_per_m2": 3.24, "asymmetry": 0.28}, "C6": {"Vzz_1e21_V_per_m2": 1.87, "asymmetry": 0.88}, "C7": {"Vzz_1e21_V_per_m2": 2.65, "asymmetry": 0.19}, "C8": {"Vzz_1e21_V_per_m2": 1.02, "asymmetry": 0.56}, "C9": {"Vzz_1e21_V_per_m2": -3.41, "asymmetry": 0.6}, "C10": {"Vzz_1e21_V_per_m2": 3.11, "asymmetry": 0.21}, "C11": {"Vzz_1e21_V_per_m2": 1.91, "asymmetry": 0.54}, "C12": {"Vzz_1e21_V_per_m2": 1.69, "asymmetry": 0.2}, "C13": {"Vzz_1e21_V_per_m2": -3.35, "asymmetry": 0.86}, "C14": {"Vzz_1e21_V_per_m2": 1.94, "asymmetry": 0.22}, "C15": {"Vzz_1e21_V_per_m2": -4.22, "asymmetry": 1.0}, "C16": {"Vzz_1e21_V_per_m2": 2.49, "asymmetry": 0.21}, "H1": {"Vzz_1e21_V_per_m2": 2.8, "asymmetry": 0.03, "isotope": "2H", "quadrupole_coupling_size_MHz": 0.194, "highest_NQR_line_MHz": 0.147}, "H2": {"Vzz_1e21_V_per_m2": 2.91, "asymmetry": 0.07, "isotope": "2H", "quadrupole_coupling_size_MHz": 0.201, "highest_NQR_line_MHz": 0.154}, "H3": {"Vzz_1e21_V_per_m2": 2.76, "asymmetry": 0.03, "isotope": "2H", "quadrupole_coupling_size_MHz": 0.191, "highest_NQR_line_MHz": 0.145}, "H4": {"Vzz_1e21_V_per_m2": 2.74, "asymmetry": 0.02, "isotope": "2H", "quadrupole_coupling_size_MHz": 0.189, "highest_NQR_line_MHz": 0.143}, "H5": {"Vzz_1e21_V_per_m2": 2.76, "asymmetry": 0.04, "isotope": "2H", "quadrupole_coupling_size_MHz": 0.191, "highest_NQR_line_MHz": 0.145}, "H6": {"Vzz_1e21_V_per_m2": 2.79, "asymmetry": 0.04, "isotope": "2H", "quadrupole_coupling_size_MHz": 0.193, "highest_NQR_line_MHz": 0.146}, "H7": {"Vzz_1e21_V_per_m2": 2.78, "asymmetry": 0.04, "isotope": "2H", "quadrupole_coupling_size_MHz": 0.192, "highest_NQR_line_MHz": 0.146}, "H8": {"Vzz_1e21_V_per_m2": 2.81, "asymmetry": 0.06, "isotope": "2H", "quadrupole_coupling_size_MHz": 0.194, "highest_NQR_line_MHz": 0.149}, "H9": {"Vzz_1e21_V_per_m2": 2.85, "asymmetry": 0.06, "isotope": "2H", "quadrupole_coupling_size_MHz": 0.197, "highest_NQR_line_MHz": 0.151}, "H10": {"Vzz_1e21_V_per_m2": 2.93, "asymmetry": 0.06, "isotope": "2H", "quadrupole_coupling_size_MHz": 0.202, "highest_NQR_line_MHz": 0.155}, "H11": {"Vzz_1e21_V_per_m2": 2.75, "asymmetry": 0.06, "isotope": "2H", "quadrupole_coupling_size_MHz": 0.19, "highest_NQR_line_MHz": 0.145}, "H12": {"Vzz_1e21_V_per_m2": 2.91, "asymmetry": 0.07, "isotope": "2H", "quadrupole_coupling_size_MHz": 0.201, "highest_NQR_line_MHz": 0.154}, "H13": {"Vzz_1e21_V_per_m2": 2.87, "asymmetry": 0.08, "isotope": "2H", "quadrupole_coupling_size_MHz": 0.198, "highest_NQR_line_MHz": 0.153}, "O1": {"Vzz_1e21_V_per_m2": 16.5, "asymmetry": 0.27, "Vzz_axis": "towards a neighbouring S", "isotope": "17O", "quadrupole_coupling_size_MHz": 10.2, "highest_NQR_line_MHz": 3.02}, "O2": {"Vzz_1e21_V_per_m2": 14.4, "asymmetry": 0.37, "Vzz_axis": "at 35° to its shortest bond (to C)", "isotope": "17O", "quadrupole_coupling_size_MHz": 8.94, "highest_NQR_line_MHz": 2.62}, "S": {"Vzz_1e21_V_per_m2": -19.5, "asymmetry": 0.21, "isotope": "33S", "quadrupole_coupling_size_MHz": 32.7, "highest_NQR_line_MHz": 16.5}, "F": {"Vzz_1e21_V_per_m2": 27.4, "asymmetry": 0.15}}}, "structure": {"cell": {"a": 7.789, "b": 7.96, "c": 11.178, "alpha": 79.55, "beta": 83.98, "gamma": 68.35}, "sites": [["C", "2i", 0.0077, 0.2216, 0.0127], ["C", "2i", 0.022, 0.2026, 0.7891], ["C", "2i", 0.0448, 0.1888, 0.3333], ["C", "2i", 0.0415, 0.7275, 0.3276], ["C", "2i", 0.0636, 0.7069, 0.1129], ["C", "2i", 0.1946, 0.5655, 0.3493], ["C", "2i", 0.2168, 0.5447, 0.135], ["C", "2i", 0.252, 0.5657, 0.5737], ["C", "2i", 0.2613, 0.4908, 0.4705], ["C", "2i", 0.282, 0.4743, 0.2508], ["C", "2i", 0.3409, 0.4182, 0.6674], ["C", "2i", 0.3764, 0.4023, 0.7897], ["C", "2i", 0.4006, 0.2609, 0.6118], ["C", "2i", 0.4708, 0.9285, 0.208], ["C", "2i", 0.4708, 0.2279, 0.8472], ["C", "2i", 0.4934, 0.0869, 0.6704], ["H", "2i", 0.0183, 0.2974, 0.2551], ["H", "2i", 0.0333, 0.2028, 0.5975], ["H", "2i", 0.059, 0.3172, 0.043], ["H", "2i", 0.1014, 0.7944, 0.9213], ["H", "2i", 0.105, 0.0541, 0.3053], ["H", "2i", 0.1208, 0.0897, 0.0162], ["H", "2i", 0.1352, 0.2051, 0.3948], ["H", "2i", 0.1424, 0.0779, 0.8024], ["H", "2i", 0.2876, 0.4734, 0.0598], ["H", "2i", 0.3377, 0.5197, 0.836], ["H", "2i", 0.4037, 0.3511, 0.2661], ["H", "2i", 0.4001, 0.0601, 0.1549], ["H", "2i", 0.4687, 0.0318, 0.3747], ["O", "2i", 0.2871, 0.8202, 0.6786], ["O", "2i", 0.3509, 0.3047, 0.4931], ["S", "2i", 0.1714, 0.8, 0.5872], ["F", "2i", 0.4886, 0.7932, 0.0346]], "relaxed_in": "r²SCAN+rVV10", "starting_structure": "a measured one from the Crystallography Open Database"}, "ground_state": {"method": "r²SCAN+rVV10", "program": "dft", "energy_above_hull_meV_per_atom": 227, "magnetic_order": "none"}, "notes_on_the_results": {"notes": ["By Löwdin's projections, O1's p orbital along the axis of Vzz holds 1.37 electrons, and the two across it 1.80 each on average; O2's p orbital along the axis of Vzz holds 1.28 electrons, and the two across it 1.68 each on average. These counts move charge from anions to cations, so they compare only between sites with like neighbours, and to about 0.03 electron. In our tests such counts followed large changes of a gradient, but not always those of about 10%.", "Where the asymmetry is near 1, Vzz's sign and axis say little.", "The remaining notes are on the crystal's structure and ground state.", "Its volume ends 5% smaller than in the measured structure from which it began. The calculation leaves out thermal and zero-point expansion."]}, "run_times": {"this_property": ["r²SCAN+rVV10 single point with electric field gradients (66 atoms, 75 k-points): 31 s on 16 vCPUs (AMD EPYC).", "r²SCAN+rVV10 single point (66 atoms, 75 k-points): 51 s on 16 vCPUs (AMD EPYC).", "Together these used 22 vCPU-minutes."]}}